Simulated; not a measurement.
{"what": "the Si 2p and O 1s XPS lines at a defect", "defect": "a vacancy of O", "place": "0.3 Å into the Si from interface 1, stretched Si(001) under SiO₂", "stack": "SiO₂ on stretched Si(001)", "series": ["XPS lines: the vacancy at site 208 in a stack of SiO₂ on Si(001) (model 3), and in stacks of the same bonding, by the stack's biaxial strain"], "model": "The clean cell has 208 atoms and is 11.1 × 11.1 Å in the plane. It repeats 18 Å of Si and 12 Å of amorphous SiO₂, with no vacuum. In the plane the Si is stretched by 1.5% from r²SCAN's lattice constant (a = 5.444 Å), and the oxide with it. The film is one small, fully bonded network of about 2.1 g/cm³, which stands in for the glass. The channel's atoms with one, two and three bonds to O number 2, 5 and 2 at interface 1, and 2, 5 and 0 at interface 2. The cell has the bonds of a model of SiO₂ on Si(001). That is one of 48 networks that were annealed by switching bonds under a model of springs, with six H atoms on chosen sorts of site. The learned potential PET-MAD relaxed the lowest, and r²SCAN chose among eight for a low energy, a clean gap, a small field in the channel and a usual density. The cell was aged until 47 anneals and pushes with PET-MAD proposed nothing that r²SCAN put 0.01 eV lower. r²SCAN then relaxed its atoms and its period. A real interface has many local structures, and this is only one. The disorder of so small a cell leaves a built-in field of about 0.5 V/nm in the film, in HSE06, which shifts its levels with depth.", "method": "XPS binding energies by ΔSCF in VASP 6.6.1, with plane waves to 420 eV and PAW potentials, in the screened hybrid HSE06, the meta-GGA r²SCAN and the GGA PBEsol, each self-consistent. A binding energy is the total energy with one core electron taken from one atom, less the ground state's, with the atoms held. The valence electrons relax about the hole. The hole is spherical and has no spin, and the other core electrons are frozen, so there are no multiplets, spin–orbit splittings, satellites or widths. The structures were relaxed beforehand in our DFT code's HSE06. The runs have the one k-point (¼, ¼, ¼). The electron leaves the cell, and the hole's periodic images are removed by this study's own solution of Komsa and Pasquarello's model, with the layers' calculated optical permittivities. That leaves a lone hole at its nearest interface, with the thick layer on each side going on for ever, and with any layer of under 8.5 Å between them as it is. No layer has free carriers. The defect has the lowest form that a search found near its site, from starts that were built by rule or proposed by learned potentials. It's named as it was built, and its bonds show what it became. Only a few of the added and near atoms have a hole. Most near ones were picked for a bond to an added atom or for the largest change of their potential in our DFT code, so they aren't typical. Each charge has the spin that a search for lower electronic states found in our DFT code, and keeps it with the hole. Of the charges that stayed at the defect, those given are up to three that HSE06 has lowest as the Fermi level crosses the gap of Si, with the one at its top, and the neutral one of a bare O vacancy. None under −4 was tried, and those over +4 only for some impurities and added protons. The defect's own images are removed by that model too, with static permittivities, and its cell is lined up with the clean stack at the far atoms. The PAW files are H, O and Si_GW. VASP's warning from BRMIX comes once, as a charged cell's run starts from neutral atoms' densities, and is harmless there. Where mixing didn't settle, a run went on by direct minimisation, and any error from FEXCP is that first try's.", "known_errors": "Against measurements, this study's HSE06 values (r²SCAN's at metals) were off on average by 0.32 eV (28.4%) in 55 shifts of atoms at interfaces or defects (with the right sign in 50 of the 51 of 0.3 eV or more), 0.33 eV (12.1%) in 16 shifts between layers (with the right sign in 16 of the 16 of 0.3 eV or more) and 0.42 eV (42% of a typical shift of 1 eV) in 38 lines counted from another element's or from a metal's Fermi level. Our marks are 25% with nine right signs in ten for each of the first two groups, and 0.5 eV for the third. By those, the first misses. Without GeO₂'s values, whose miss led us to change Ge's PAW file, the first group was 0.29 eV (26.6%) off, and the first misses. 49 more measured values have no calculated one. A measured peak's assignment to a bonding is itself often inferred, and some were measured on another shell, as Ga's and Ge's 3d. Of the shifts in the first two groups, Si's 36 were 0.20 eV (10.8%) off; O's 12 were 0.50 eV (32.1%) off. As a test of the frozen core, HSE06's shifts between gas molecules were set against all-electron ΔSCF in PySCF: Si 2p was, on average over 5 shifts, 0.26 eV (12%) too large; O 1s was, on average over 15 shifts, 0.02 eV (1%) off. In r²SCAN, a cell of twice the area moved six shifts in three clean stacks by up to 0.04 eV (4% of a shift of 1 eV), and a 4 × 4 mesh of k-points by up to 0.01. A shift between two layers includes this model's interface dipole. Its error can only be judged from the band offsets, which have the functional's own error too. Over this study's defects the size checks average 0.02, 0.03 and 0.07 eV at charges 0, ±1 and ±2 (about 9, 3 and 6% of the initial-state changes), though far-reaching forms have none. At ±3 and ±4, where few have one, the correction for the defect's images averages 0.4 eV (25%). No higher charge has one, so those are the least sure. ", "conventions": "A shift is positive where the binding energy is higher, and counts from a layer's mean line in the clean stack: Si 2p from that of the Si and O 1s from that of the amorphous SiO₂. A mean line is that of the layer's regular inner atoms, with their mean initial state and the mean screening of up to three of them. A shift's initial-state part is that of the core's Kohn–Sham level in the ground state, and its final-state part is the rest, which comes from how the hole is screened. Each binding energy is calculated as a difference from the same line in a gas, and put on an absolute scale by the measured Si 2p at 107.3 eV in SiH₄ (as given in Ozaki, arXiv:1607.05544, 2016) and O 1s at 539.9 eV in H₂O (as given in Huang, J. Chem. Theory Comput., 20, 7990, 2024). A shift uses no measured value. The valence edge of Si is its bulk's, at the layer's middle in the clean stack, in each functional's own bands, and a crystal's includes spin–orbit coupling. Its distance from this cell's last filled level is our DFT code's, with r²SCAN's for PBEsol. A measurement from the Fermi level is higher by that level's height over the edge. An IAO charge is an atom's charge in our DFT code's intrinsic atomic orbitals, in HSE06, without the hole. Atoms keep their numbers in the clean stack. A depth counts from the plane that divides two layers, which an interface's own atoms can lie on either side of. Both interfaces are stretched Si(001) under SiO₂. Added atoms follow the last. A change is an atom's binding energy with the defect, less its own in the clean stack. Places in Å count from the defect's centre, with z across the layers. A size check is what a cell of twice the area, relaxed again, would add to a line's initial-state part, going by the potential at that atom in our DFT code's HSE06. The values don't include it.", "mean_lines_of_the_clean_stack": [{"line": "Si 2p", "layer": "Si", "inner_atoms": 72, "of_which_a_hole_counts_in_the_mean": 1, "shift_eV": "the zero", "Si 2p binding energy from the valence edge of Si, eV": {"HSE06": 99.3, "r²SCAN": 99.43, "PBEsol": 99.75}, "standard_deviation_of_their_initial_state_shifts_in_PBEsol_eV": 0.08, "slope_of_the_layer's_initial_state_shifts_along_z_in_PBEsol_eV_per_nm": -0.02, "part of the line that is screening by the other layers, in the continuum model, eV": 0.02}, {"line": "Si 2p", "layer": "amorphous SiO₂", "inner_atoms": 16, "of_which_a_hole_counts_in_the_mean": 3, "shift_eV": {"HSE06": 4.2, "r²SCAN": 4.31, "PBEsol": 3.92}, "Si 2p binding energy from the valence edge of Si, eV": {"HSE06": 103.5, "r²SCAN": 103.74, "PBEsol": 103.68}, "standard_deviation_of_their_initial_state_shifts_in_PBEsol_eV": 0.25, "slope_of_the_layer's_initial_state_shifts_along_z_in_PBEsol_eV_per_nm": 0.74, "part of the line that is screening by the other layers, in the continuum model, eV": -0.21}, {"line": "O 1s", "layer": "amorphous SiO₂", "inner_atoms": 26, "of_which_a_hole_counts_in_the_mean": 3, "shift_eV": "the zero", "O 1s binding energy from the valence edge of Si, eV": {"HSE06": 532.43, "r²SCAN": 532.73, "PBEsol": 532.91}, "standard_deviation_of_their_initial_state_shifts_in_PBEsol_eV": 0.16, "slope_of_the_layer's_initial_state_shifts_along_z_in_PBEsol_eV_per_nm": 0.74, "part of the line that is screening by the other layers, in the continuum model, eV": -0.24}], "the_same_atoms_in_the_clean_stack": [{"atom": "Si99", "place": "0.9 Å into the Si from interface 1", "bonds_angstrom": {"O190": 1.631, "O208": 1.646, "Si91": 2.37, "Si92": 2.372}, "iao_charge": 1.09, "Si 2p shift, eV": {"HSE06": 1.81, "r²SCAN": 1.85, "PBEsol": 1.64}, "parts_of_PBEsol's_shift_eV": {"initial_state": 0.95, "final_state": 0.69}}, {"atom": "Si98", "place": "0.9 Å into the Si from interface 1", "bonds_angstrom": {"O203": 1.631, "O208": 1.656, "Si95": 2.282, "Si90": 2.326}, "iao_charge": 1.06, "Si 2p shift, eV": {"HSE06": 1.47, "r²SCAN": 1.52, "PBEsol": 1.33}, "parts_of_PBEsol's_shift_eV": {"initial_state": 0.6, "final_state": 0.73}}, {"atom": "O200", "place": "1.7 Å into the amorphous SiO₂ from interface 1", "bonds_angstrom": {"Si117": 1.625, "Si105": 1.648}, "bond_angles_degrees": [133], "iao_charge": -0.91, "O 1s shift, eV": {"HSE06": -0.81, "r²SCAN": -0.82, "PBEsol": -0.83}, "parts_of_PBEsol's_shift_eV": {"initial_state": -0.01, "final_state": -0.82}}], "with_the_defect": [{"charge": "0", "net_spin_moment_mu_B": 0, "Fermi levels at which our DFT code's HSE06 has it lowest of the charges that stayed at the defect, in eV over the valence edge of Si where that layer comes nearest, in a gap of 0.88 eV": [0.0, 0.88], "place": "0.3 Å into the Si from interface 1", "atoms_with_a_hole": [{"atom": "Si99", "which": "1.5 Å from the defect's centre", "place": "0.9 Å into the Si from interface 1", "bonds_angstrom": {"O190": 1.663, "Si91": 2.384, "Si92": 2.385}, "bond_angles_degrees": [104, 106, 110], "iao_charge": 0.56, "Si 2p shift, eV": {"HSE06": 1.17, "r²SCAN": 1.16, "PBEsol": 1.04}, "parts_of_PBEsol's_shift_eV": {"initial_state": 0.87, "final_state": 0.17}, "change_eV": {"HSE06": -0.65, "r²SCAN": -0.69, "PBEsol": -0.6}, "parts_of_PBEsol's_change_eV": {"initial_state": -0.09, "final_state": -0.51}, "size_check_eV": 0.0}, {"atom": "Si98", "which": "1.4 Å from the defect's centre", "place": "0.9 Å into the Si from interface 1", "bonds_angstrom": {"O203": 1.662, "Si95": 2.299, "Si90": 2.337}, "bond_angles_degrees": [101, 106, 113], "iao_charge": 0.55, "Si 2p shift, eV": {"HSE06": 0.86, "r²SCAN": 0.86, "PBEsol": 0.75}, "parts_of_PBEsol's_shift_eV": {"initial_state": 0.55, "final_state": 0.2}, "change_eV": {"HSE06": -0.61, "r²SCAN": -0.66, "PBEsol": -0.58}, "parts_of_PBEsol's_change_eV": {"initial_state": -0.05, "final_state": -0.53}, "size_check_eV": 0.0}, {"atom": "O200", "which": "3.4 Å from the defect's centre", "place": "1.7 Å into the amorphous SiO₂ from interface 1", "bonds_angstrom": {"Si117": 1.627, "Si105": 1.651}, "bond_angles_degrees": [132], "iao_charge": -0.91, "O 1s shift, eV": {"HSE06": -0.78, "r²SCAN": -0.79, "PBEsol": -0.81}, "parts_of_PBEsol's_shift_eV": {"initial_state": 0.04, "final_state": -0.85}, "change_eV": {"HSE06": 0.03, "r²SCAN": 0.03, "PBEsol": 0.02}, "parts_of_PBEsol's_change_eV": {"initial_state": 0.05, "final_state": -0.03}, "size_check_eV": 0.01}], "near_atoms_angstrom": {"Si98": [1.05, -0.8, -0.53], "Si99": [-1.09, 0.82, -0.5], "O203": [1.92, -1.48, 0.72], "O190": [-1.93, 1.47, 0.78], "Si90": [0.02, -2.58, -1.63], "O108": [-0.71, -3.02, -0.18], "Si92": [-0.18, 2.56, -1.85], "Si95": [2.74, 0.18, -1.74], "Si91": [-2.78, -0.22, -1.82], "O200": [1.84, 1.95, 2.08], "Si84": [1.3, 1.33, -3.22], "Si81": [-1.47, -1.56, -3.2], "Si105": [2.45, 2.98, 0.94], "Si123": [3.25, -2.14, 1.36], "Si131": [-3.29, 2.05, 1.44], "O166": [-1.29, -0.72, 3.91], "Si100": [1.06, 4.07, -0.55]}, "PBEsol's initial-state changes of the near atoms' lines, with no hole, eV": {"Si98 2p": -0.05, "Si99 2p": -0.09, "O203 1s": 0.04, "O190 1s": 0.02, "Si90 2p": 0.09, "O108 1s": 0.03, "Si92 2p": 0.08, "Si95 2p": 0.1, "Si91 2p": 0.08, "O200 1s": 0.05, "Si84 2p": -0.05, "Si81 2p": -0.05, "Si105 2p": -0.01, "Si123 2p": 0.07, "Si131 2p": 0.08, "O166 1s": 0.03, "Si100 2p": 0.0}}], "agreement_of_the_functionals_on_the_changes": {"margin": 0.1, "all methods": {"on_each_atom's_sign": {"agree": 2, "disagree": 0, "too_close_to_tell": 1}, "on_each_pair's_order": {"agree": 2, "disagree": 0, "too_close_to_tell": 1}}, "r²SCAN against HSE06": {"on_each_atom's_sign": {"agree": 2, "disagree": 0, "too_close_to_tell": 1}, "on_each_pair's_order": {"agree": 2, "disagree": 0, "too_close_to_tell": 1}, "mean_difference": -0.03, "mean_absolute_difference_as_percent_of_the_mean_size": 7.0, "mean_absolute_difference_in_changes_between_atoms_as_percent_of_their_mean_size": 7.4}, "PBEsol against HSE06": {"on_each_atom's_sign": {"agree": 2, "disagree": 0, "too_close_to_tell": 1}, "on_each_pair's_order": {"agree": 2, "disagree": 0, "too_close_to_tell": 1}, "mean_difference": 0.0233, "mean_absolute_difference_as_percent_of_the_mean_size": 7.0, "mean_absolute_difference_in_changes_between_atoms_as_percent_of_their_mean_size": 8.8}}, "median minutes for one hole on 32 CPUs, with each functional starting from the last one's orbitals": {"PBEsol": 2.0, "r²SCAN": 3.0, "HSE06": 9.6}, "run_times": ["single points of the ground state in VASP, in PBEsol, then r²SCAN, then HSE06, 2 runs (207 to 208 atoms): 1,031 to 1,665 s each on 32 vCPUs (AMD EPYC, Intel Xeon).", "single points with a core hole in VASP, in PBEsol, then r²SCAN, then HSE06, 13 runs (207 to 208 atoms): 694 to 1,947 s each on 32 vCPUs (AMD EPYC, Intel Xeon)."]}